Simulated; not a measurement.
{"fragment": "OH", "formula": "HO", "covered_by": "O*, 18 in the cell, or 14.5 a nm²", "face": "tetragonal WSi₂(112)", "about": "Part of a network of reactions for the thermal atomic layer deposition of WSi2 on itself. The slab was cut from the crystal at rev-vdW-DF2's lattice (a = 3.226, c = 7.858 Å), and is 8.4 Å thick, with its lowest 57% of atoms held and Si outermost. In rev-vdW-DF2 it had the lowest surface energy of 19 endings of 9 low-index faces that aren't polar, each in its smallest cell, at chemical potentials midway between those of the film's equilibria with its two neighbouring solids. In rev-vdW-DF2's tests of this slab with Cl, CO and an adatom, a finer k-mesh than the energies' moved an energy of adsorption by up to 0.005 eV (0.3%), a wider cell (where the site was the same) by 0.04 eV (2.4%), and more held layers by 0.09 eV (5.5%), where the percentages are of those energies' mean size. Its outer atoms shift off their symmetric places, in patterns that lie within 0.02 eV a cell of one another. The film is taken to be this form of the crystal, though it may grow in another, or be amorphous.", "method": "Plane-wave PAW DFT in our DFT code. rev-vdW-DF2 made the structures and vibrations, from starts that learned potentials proposed, and r²SCAN+rVV10, optB88-vdW and RPBE are single points on those structures. optB88-vdW is close kin to rev-vdW-DF2, so their agreement shows little. RPBE has no dispersion, so it binds large fragments too weakly, to the slab and to each other. A star marks what is adsorbed. Energies are electronic, with no zero-point energy unless they say so. PET-MAD ran with D3 dispersion. The slab is W24Si60, with its lowest 48 atoms held, in a cell of 1.24 nm² by 25 Å, with a dipole correction. Its k-mesh is 2×2 shifted for structures and 3×3 for energies, which are extrapolated from a Gaussian smearing of 0.2 eV. Each energy had a search for lower electronic states. rev-vdW-DF2's also tested for a magnet, and the other methods have spin only where it found one. In a bond or a structure the slab's atoms are marked (s) and the layer's (l), and z is from the slab's highest atom under the layer alone. Atoms count as bonded within 1.22 times the sum of their covalent radii plus 0.1 Å, and hollows of different stacking aren't told apart. Wavenumbers are with the slab held still, so by the reduced mass the stretch of a bond to one of its atoms is too low, by up to about half where that atom is much the lighter. The layer is held still too, so the stretch of a heavy atom's bond to one of its light atoms can be several times too low. The layer's copies are spectators, and whatever the equation names is added to them. Every structure has that same count, which stay whole on the slab but are arranged anew, and its energy is taken against the layer alone, as its own search arranged it, which needn't be the lowest way. What is added can squeeze the spectators into the rest of a small cell, which can cost more than on a wide face at this coverage. Only a metal atom that is added, bare or in a complex, may bond to spectators, and not if one of its ligands is their like. Any other bond to one counts as another species, and so as another step. Whether such a layer would form, or last at a process's temperature, isn't tested here.", "the_layer_alone_in_rev-vdW-DF2": {"copies_by_their_bonds": {"O to 2 Si": 12, "O to 1 Si and 1 W": 3, "O to 2 Si and 1 W": 3}, "copies_under_a_slab_atom": 3, "it_rebuilds_the_face": "It moves atoms of the slab by up to about 1.5 Å."}, "known_errors": ["Against 9 binding energies of H, O and small molecules on Ru, Rh and Ir, derived from measurements, the mean absolute error was 0.33 eV (29% of the mean size) in rev-vdW-DF2, 0.49 (43%) in r²SCAN+rVV10, 0.33 (29%) in optB88-vdW and 0.29 (25%) in RPBE. In rev-vdW-DF2, all of them were too strong. RPBE's error is mostly that of NH₃ and two alkanes, which it binds too weakly or not at all. In rev-vdW-DF2, 7 differences between them of over 0.2 eV (0.61 on average) were 25% off, and 100% had the right sign. So rev-vdW-DF2 missed our pass mark (0.2 eV and 25%, with differences under 50% off and 85% right in sign). Trends between faces are barely tested. No measured case had a halogen, a precursor or a large ligand, or was on Mo or a compound.", "That check is of clean faces. Among spectators only two values were checked, water's binding among O on Ru and CO's barrier to burning among O on Rh (with 0.44 of a layer, against the measured 0.5), and the mean absolute error was 0.18 eV (20% of the mean size) in rev-vdW-DF2, 0.33 (37%) in r²SCAN+rVV10, 0.18 (21%) in optB88-vdW and 0.27 (30%) in RPBE. These are too few for a pass.", "A lower arrangement may exist. A fragment that is no step's reactant has seldom had such a start.", "Of 161 random states and tops on covered faces, a search twice as long from another seed found one lower by over 0.1 eV for 29 (18%), by 1.12 eV at most, and only a higher one for 25. It found one for 1 of the 2 that had none.", "In 14 random cases with no spin in the narrower cells, VASP's r²SCAN+rVV10 gave the saddles' heights over their two ends within 0.008 eV of this program's on average (1.0% of their mean size), and 0.04 eV at worst."], "search": "The learned potential PET-MAD relaxed 124 starts, and then 64 changes to the lowest. Some were set aside, as one of the slab's atoms left its site (26 starts); it bonded to a spectator (16 starts); two spectators came within bonding distance (1 start). Another learned potential relaxed the lowest again. DFT relaxed 3 of the proposed structures.", "reaction": "H2O(g) → OH* + 0.5 H2(g)", "its_energy_eV": {"covered": {"rev-vdW-DF2": -1.8, "r²SCAN+rVV10": -1.9, "optB88-vdW": -1.96, "RPBE": -1.36, "range": "0.60 eV, 34% of their mean size (0.16 eV without RPBE)", "signs": "agree"}, "clean": {"rev-vdW-DF2": -1.39, "r²SCAN+rVV10": -1.54, "optB88-vdW": -1.45, "RPBE": -1.14}}, "rise_from_the_clean_face_eV": {"rev-vdW-DF2": -0.41, "r²SCAN+rVV10": -0.36, "optB88-vdW": -0.51, "RPBE": -0.22, "range": "0.29 eV, 77% of their mean size (0.15 eV without RPBE)", "signs": "agree"}, "in_rev-vdW-DF2": {"bonded": "O to 1 Si", "bonded_on_the_clean_face": "O to 1 Si", "bonds_to_the_slab_Å": {"O1–Si(s)": [1.62]}, "own_bonds_Å": {"O1–H2": 0.97}, "bader_charge_e": -0.79, "bader_charges_e": {"O1": -1.38, "H2": 0.6}, "work_function_eV": {"the_layer_alone": 6.02, "with_it": 5.91}, "to_the_nearest_spectators_Å": ["H2–O(l) 2.45", "O1–O(l) 2.63", "O1–O(l) 2.72"], "structure_Å": "O1 0.00 0.00 2.23; H2 0.89 -0.40 2.23; Si(s) -0.72 0.25 0.80; O(l) 1.75 -2.04 0.64; O(l) -2.28 0.63 1.07; O(l) 0.03 1.34 -0.14"}, "notes_on_the_results": {"doubts": ["OH*, with the layer, moves an atom of the slab by about 1.62 Å, so it doesn't simply lie on the face as that was cut."]}, "run_times": ["a search for a fragment's layers with the learned potential PET-MAD (113 atoms): 4,256 s on 16 vCPUs (AMD EPYC).", "anneals by molecular dynamics, and relaxations with a learned potential, and not DFT (102 atoms): 132 s on one shared H100.", "relaxations with a learned potential, and not DFT, 2 runs (102 to 104 atoms): 2 to 3 s each on one shared H100.", "rev-vdW-DF2 relaxation of a slab in our DFT code, 7 runs (102 to 104 atoms): 80 to 218 s each on 16 vCPUs (AMD EPYC, Intel Xeon).", "rev-vdW-DF2 single point on a slab in our DFT code, with a search for lower electronic states, 3 runs (102 to 104 atoms): 31 to 380 s each on 16 vCPUs (AMD EPYC).", "a search for a fragment's poses with the learned potential PET-MAD (86 atoms): 155 s on 16 vCPUs (AMD EPYC).", "a search for a fragment's poses among spectators with the learned potential PET-MAD (104 atoms): 1,040 s on 16 vCPUs (AMD EPYC).", "r²SCAN+rVV10 single point on a slab in our DFT code, with a search for lower electronic states, 2 runs (102 to 104 atoms): 143 to 372 s each on 16 vCPUs (AMD EPYC, Intel Xeon).", "optB88-vdW single point on a slab in our DFT code, with a search for lower electronic states, 2 runs (102 to 104 atoms): 48 to 57 s each on 16 vCPUs (AMD EPYC).", "RPBE single point on a slab in our DFT code, with a search for lower electronic states, 2 runs (102 to 104 atoms): 41 to 60 s each on 16 vCPUs (AMD EPYC, Intel Xeon).", "rev-vdW-DF2 force constants of an adsorbate by finite differences in our DFT code (104 atoms): 181 s on 16 vCPUs (AMD EPYC)."]}